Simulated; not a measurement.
{"guest": "Pt", "face": "RuAl(110)", "about": "Pt in place of Ru, from the face inwards. That bears on whether it gathers at the face of a growing film of RuAl, or is buried in it. The face was cut from the crystal with a = 2.99 Å, with Al and Ru outermost. In r²SCAN+rVV10 a thinner clean slab has a lower magnetic state, which isn't used.", "method": "Plane-wave PAW DFT in VASP 6.6.1, with its usual datasets at 450 eV. rev-vdW-DF2 made the structures, from the proposals of the learned potential PET-MAD. RPBE, BEEF-vdW and r²SCAN+rVV10 are single points on those, with all lengths scaled to each one's own lattice. The face is an ideal one, in a small cell with no other defect, and energies are electronic unless they say otherwise. The slab is Al36Ru36, 10.6 Å thick with its lowest 24 atoms held, in a cell of 0.76 nm² by 24.1 Å. Its k-mesh is 3×3 for structures and 4×4 shifted for energies, which are extrapolated from a Gaussian smearing of 0.2 eV, and have a dipole correction. The slab's runs have no spin, and each state was tested for a magnet from one start in rev-vdW-DF2. Against rev-vdW-DF2's, lengths are +1.0% in RPBE, +0.6% in BEEF-vdW, -0.4% in r²SCAN+rVV10. The guest is counted from solid Pt, and the atom that it replaces from solid Ru, which needn't be in equilibrium with this compound.", "search": "One Ru atom was replaced in each of 3 of its planes. At each site, PET-MAD relaxed 32 starts up to 1.5 Å off the site, and DFT the lowest one or two that stayed within 2.4 Å of it and left the other atoms on theirs. Any structure in which whole planes of the film had slid was set aside, even if lower, since these values are for the unfaulted film. The guest may be lower between the atoms, on top of the face, or where a neighbour has filled the site, none of which is sought here, and nor is any barrier.", "known_errors": ["Our check against measurements, mostly quoted ones, had only lone atoms in pure metals, with no halogen and only two on a lattice site. It added the interstitials' zero-point energies. For the deepest H's energy against the enthalpy of solution in the bulk, in 14 cases (H), rev-vdW-DF2 was off by a mean 0.11 eV (24% of their mean size), and by 21% in the changes between them, which met our mark. The first figure is 42% in RPBE, 52% in BEEF-vdW and 23% in r²SCAN+rVV10. For the face's state against the deepest, beside the enthalpy of segregation, in 15 cases (C, S, Si and H), rev-vdW-DF2 was off by a mean 0.29 eV (23% of their mean size), and by 56% in the changes between them, which missed our mark. The first figure is 25% in RPBE, 25% in BEEF-vdW and 30% in r²SCAN+rVV10. Those on a lattice site were off by 0.70 eV (50%) and 0.75 eV (79%), against measurements that we had marked beforehand as weak.", "In random samples, the differences between a case's states and tops moved by a mean 0.01 eV (1% of their mean size) and at most 0.10 eV, in 174 cases, with two more k-points each way in rev-vdW-DF2. Lone atoms' formation energies then moved by a mean 0.01 eV (1% of their mean size) and at most 0.14 eV, in 171 cases. The Bader charges' grid wasn't tested.", "Our DFT code, a second code with its own datasets, differed on the energies between states and tops by a mean 0.02 eV (1% of their mean size) and at most 0.14 eV, in 122 cases, and in r²SCAN+rVV10 by a mean 0.02 eV (1% of their mean size) and at most 0.15 eV, in 122 cases. It didn't repeat the formation energies.", "On lattice sites, a larger slab moved those differences in rev-vdW-DF2 by a mean 0.11 eV (13% of their mean size) and at most 0.53 eV, in 18 cases, and the formation energies by a mean 0.09 eV (5% of their mean size) and at most 0.59 eV, in 20 cases.", "Between the atoms, a larger slab moved those differences in rev-vdW-DF2 by a mean 0.08 eV (4% of their mean size) and at most 0.37 eV, in 9 cases, and the formation energies by a mean 0.05 eV (4% of their mean size) and at most 0.20 eV, in 9 cases.", "With three times the starts, on the same potential, 1 of 119 states and 1 of 15 tops were new or over 0.05 eV lower."], "sites": [{"site_under_the_outermost_atoms_Å": 0.0, "the_guest_lies": "in the site", "formation_energy_eV": {"rev-vdW-DF2": -1.69, "RPBE": -1.65, "BEEF-vdW": -1.57, "r²SCAN+rVV10": -1.78, "range": "0.21 eV, 13% of their mean size", "signs": "agree"}, "energy_over_that_at_4.2_Å_eV": {"rev-vdW-DF2": -0.36, "RPBE": -0.37, "BEEF-vdW": -0.37, "r²SCAN+rVV10": -0.32, "range": "0.05 eV, 14% of their mean size", "signs": "agree"}, "in_rev-vdW-DF2": {"move_off_the_site_Å": 0.02, "height_over_the_clean_face's_outermost_atoms_Å": -0.04, "nearest_neighbours_Å": {"Al": [2.59, 2.59, 2.61, 2.61, 2.61, 2.61], "Ru": [2.97, 2.97, 2.99, 3.0]}, "bader_charge_e": -1.99, "largest_move_of_a_film_atom_Å": 0.03, "it_and_its_neighbours_Å": "Pt 0.00 0.00 -0.04; Al 0.51 -1.44 -2.14; Al -0.51 1.44 -2.14; Al -1.50 -2.13 0.01; Al 1.50 2.13 0.01; Al -2.51 0.71 0.01; Al 2.51 -0.71 0.01; Ru 2.01 0.71 -2.11; Ru -2.01 -0.71 -2.11; Ru -1.00 2.82 -0.01; Ru 1.00 -2.82 -0.01"}}, {"site_under_the_outermost_atoms_Å": 2.1, "the_guest_lies": "in the site", "formation_energy_eV": {"rev-vdW-DF2": -1.29, "RPBE": -1.22, "BEEF-vdW": -1.13, "r²SCAN+rVV10": -1.35, "range": "0.22 eV, 18% of their mean size", "signs": "agree"}, "energy_over_that_at_4.2_Å_eV": {"rev-vdW-DF2": 0.04, "RPBE": 0.07, "BEEF-vdW": 0.07, "r²SCAN+rVV10": 0.12, "range": "0.08 eV, of values near zero", "signs": "agree"}, "in_rev-vdW-DF2": {"move_off_the_site_Å": 0.02, "height_over_the_clean_face's_outermost_atoms_Å": -2.13, "nearest_neighbours_Å": {"Al": [2.62, 2.62, 2.62, 2.62, 2.63, 2.63, 2.67, 2.67], "Ru": [2.96, 2.97, 2.97, 2.97, 2.98, 2.98]}, "bader_charge_e": -2.03, "largest_move_of_a_film_atom_Å": 0.07, "it_and_its_neighbours_Å": "Pt 0.00 0.00 -2.13; Al -0.51 1.44 -4.26; Al 0.51 -1.44 -4.26; Al 1.51 2.14 -2.11; Al -1.51 -2.14 -2.11; Al -2.53 0.72 -2.11; Al 2.53 -0.72 -2.11; Al 0.50 -1.44 0.06; Al -0.50 1.44 0.06; Ru -1.98 -0.69 -0.03; Ru 1.98 0.69 -0.03; Ru 1.99 0.70 -4.22; Ru -1.99 -0.70 -4.22; Ru 0.99 -2.81 -2.11; Ru -0.99 2.81 -2.11"}}, {"site_under_the_outermost_atoms_Å": 4.2, "the_guest_lies": "in the site", "formation_energy_eV": {"rev-vdW-DF2": -1.33, "RPBE": -1.28, "BEEF-vdW": -1.2, "r²SCAN+rVV10": -1.46, "range": "0.26 eV, 20% of their mean size", "signs": "agree"}, "in_rev-vdW-DF2": {"move_off_the_site_Å": 0.01, "height_over_the_clean_face's_outermost_atoms_Å": -4.21, "nearest_neighbours_Å": {"Al": [2.63, 2.63, 2.63, 2.63, 2.63, 2.63, 2.64, 2.64], "Ru": [2.97, 2.97, 2.98, 2.98, 2.98, 2.98]}, "bader_charge_e": -2.13, "largest_move_of_a_film_atom_Å": 0.06, "it_and_its_neighbours_Å": "Pt 0.00 0.00 -4.21; Al 1.51 2.15 -4.21; Al -1.51 -2.15 -4.21; Al 0.51 -1.44 -2.07; Al -0.51 1.44 -2.07; Al 2.54 -0.72 -4.21; Al -2.54 0.72 -4.21; Al -0.50 1.43 -6.37; Al 0.50 -1.43 -6.37; Ru 1.98 0.70 -2.12; Ru -1.98 -0.70 -2.12; Ru 1.00 -2.81 -4.22; Ru -1.00 2.81 -4.22; Ru -1.99 -0.70 -6.32; Ru 1.99 0.70 -6.32"}}], "run_times": ["rev-vdW-DF2 single points on a crystal at several volumes in VASP, 3 runs (1 to 2 atoms): 353 to 379 s each on 16 vCPUs (AMD EPYC, Intel Xeon).", "RPBE single points on a crystal at several volumes in VASP, 3 runs (1 to 2 atoms): 21 to 45 s each on 16 vCPUs (AMD EPYC).", "BEEF-vdW single points on a crystal at several volumes in VASP, 3 runs (1 to 2 atoms): 378 to 467 s each on 16 vCPUs (AMD EPYC).", "r²SCAN+rVV10 single points on a crystal at several volumes in VASP, 3 runs (1 to 2 atoms): 96 to 132 s each on 16 vCPUs (AMD EPYC).", "a search with the learned potential PET-MAD, 4 runs (72 atoms): 41 to 50 s each on 16 vCPUs (AMD EPYC, Intel Xeon).", "rev-vdW-DF2 relaxation of a slab in VASP, with the learned potential PET-MAD choosing the steps, 5 runs (72 atoms): 554 to 1,051 s each on 16 vCPUs (AMD EPYC, Intel Xeon).", "rev-vdW-DF2 single point on a slab in VASP, with Bader's charges by critic2, 4 runs (72 atoms): 677 to 1,185 s each on 16 vCPUs (AMD EPYC, Intel Xeon).", "RPBE, BEEF-vdW and r²SCAN+rVV10 single points on a slab in VASP, 4 runs (72 atoms): 2,503 to 4,960 s each on 16 vCPUs (AMD EPYC, Intel Xeon).", "rev-vdW-DF2 test for spin in VASP, 4 runs (72 atoms): 2,200 to 2,730 s each on 16 vCPUs (AMD EPYC, Intel Xeon)."]}